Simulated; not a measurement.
{"formula": "Ta2As", "space_group": "Pnnm", "property": "surface energy and work function", "of": {"face": "(1 1 0)", "terminations": ["Ta2As, with Ta at 0.30 Å beneath it as cut", "As, with Ta at 0.88 Å beneath it as cut"]}, "method": {"name": "r²SCAN on a slab", "program": "dft", "known_error": "In our r²SCAN tests, work functions were 0.2 eV too low on average and up to 0.7 (37 faces of 16 crystals), and five elements' mean surface energies within 21% of measurement; compounds' are untested."}, "notes": ["The surface stress is rough: in our test on one face of a metal, it went from 0.8 to 1.9 N/m with the mesh and the thickness.", "The cut breaks 28.8 Ta–Ta (2.97 to 3.56 Å) and 24.3 Ta–As (2.58 to 2.82 Å) bonds per nm², for the two new faces together.", "The slab's two sides differ, so its energy and stress are their means, and any pair of numbers is in the order of the terminations.", "The slab is bare and stoichiometric. A learned potential (PET-OMat) chose its cut and starting positions, from which r²SCAN relaxed it, with its middle held. A reconstruction may have been missed, and no other thickness was tried.", "The values leave out spin–orbit coupling."], "values": {"mean_surface_energy_J_per_m2": 1.92, "work_function_eV": [4.46, 4.5], "mean_tensile_surface_stress_averaged_over_directions_N_per_m": 3.0, "outer_atoms_move_out_from_slab_middle_A": [{"Ta": {"least": -0.28, "greatest": -0.18}, "As": 0.15}, {"As": -0.02}]}, "structure": {"cell": {"a": 11.883, "b": 14.802, "c": 3.476}, "sites": [["Ta", "4g", 0.0274, 0.1099, 0], ["Ta", "4g", 0.0873, 0.5792, 0], ["Ta", "4g", 0.307, 0.7034, 0], ["Ta", "4g", 0.3585, 0.4776, 0], ["Ta", "4g", 0.386, 0.9279, 0], ["Ta", "4g", 0.4173, 0.2432, 0], ["As", "4g", 0.0768, 0.2962, 0], ["As", "4g", 0.1891, 0.8494, 0], ["As", "4g", 0.2524, 0.0816, 0]], "relaxed_in": "r²SCAN", "starting_structure": "a calculated one from the Materials Project", "slab": {"atoms": 72, "thickness_A": 18.5, "surface_cell": {"a": 3.48, "b": 18.98, "gamma": 90.0}}}, "ground_state": {"method": "r²SCAN", "program": "dft", "energy_above_hull_meV_per_atom": 11, "magnetic_order": "none"}, "run_times": {"this_property": ["The learned potential PET-OMat, first guess at the structure, which DFT may not use (36 atoms): 10 s on 4 vCPUs (AMD EPYC).", "The learned potential PET-OMat, screening and relaxations of candidate slabs, 4 runs: from 74 s (at most 112 atoms, 1 face) to 6.5 min (at most 112 atoms, 10 faces) on 16 vCPUs (AMD EPYC), summing to 12 min.", "r²SCAN relaxation in a fixed cell, 5 runs (cell with vacuum): from 80 s (36 atoms, 44 k-points, 6 steps) to 8.4 min (72 atoms, 22 k-points, 6 steps) on 16 vCPUs, summing to 17 min.", "r²SCAN single point, 9 runs: from 40 s (36 atoms, 80 k-points, cell with vacuum) to 4.0 min (72 atoms, 32 k-points, cell with vacuum) on 16 vCPUs, summing to 19 min.", "Together these used 13 vCPU-hours.", "These runs were for 5 cuts of its faces together."]}}